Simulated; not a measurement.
{"formula": "ZnRhF5", "space_group": "C2/c", "property": "surface energy and band edges", "of": {"face": "(0 0 1)", "termination": "half a plane of Rh, with F at 0.23 Å beneath it as cut"}, "method": {"name": "r²SCAN on a slab, with HSE06 for the band edges that are marked so", "program": "dft", "known_error": "In our tests on ten faces, ionisation energies were on average 0.4 eV off in HSE06 and 0.8 in r²SCAN, and up to 1.1 and 1.7 too low (MgO), and seven faces' affinities 0.3 and 0.4 eV off on average, and up to 0.9 and 1.2; the surface energy is untested."}, "notes": ["The band edges are the crystal's own, and leave out the face's states in the gap.", "The cut leaves half of one plane on each side, and a face that ends in a whole plane can have very different values.", "The slab is bare and stoichiometric. A learned potential (PET-OMat) chose its cut and starting positions, from which r²SCAN relaxed it, with its middle held. A reconstruction may have been missed.", "The remaining notes are on the crystal's structure and ground state.", "In our tests on compounds of Rh, Ir, Pd, Pt or Au with oxygen or a halogen, the gap in r²SCAN was typically 30 to 50% narrower than HSE06's, which may itself be too wide."], "caution": "Some of these results are doubtful; see the notes after them.", "structure": {"cell": {"a": 8.333, "b": 6.293, "c": 7.351, "beta": 114.21}, "sites": [["Zn", "4e", 0, 0.4811, 0.25], ["Rh", "4a", 0, 0, 0], ["F", "4e", 0, 0.1179, 0.25], ["F", "8f", -0.035, 0.3059, 0.5337], ["F", "8f", 0.2482, 0.5662, 0.8546]], "relaxed_in": "r²SCAN", "starting_structure": "a calculated one from the Alexandria database", "slab": {"atoms": 84, "thickness_A": 20.1, "surface_cell": {"a": 6.29, "b": 8.33, "gamma": 90.0}}}, "values": {"surface_energy_J_per_m2": 0.43, "ionisation_energy_eV": 7.64, "electron_affinity_eV": 6.27, "ionisation_energy_hse06_eV": 9.01, "electron_affinity_hse06_eV": 5.78, "gap_at_face_eV": 1.24, "filled_surface_states_above_valence_top_eV": 0.13, "tensile_surface_stress_averaged_over_directions_N_per_m": 0.2, "outer_atoms_move_out_from_slab_middle_A": {"Rh": -0.94}}, "ground_state": {"method": "r²SCAN", "program": "dft", "energy_above_hull_meV_per_atom": 71, "magnetic_order": "none"}, "notes_on_the_results": {"notes": ["Relaxing forms new Rh–F bonds of 1.99 Å in place of severed ones.", "It moves F atoms by up to 2.9 Å, so the values are of a face that has rearranged, and may no longer end as it was cut.", "The cut breaks 11.4 Rh–F (1.97 to 1.98 Å) bonds per nm², besides 7.6 Zn–F (2.48 Å) contacts, for the two new faces together.", "The remaining notes are on the crystal's structure and ground state.", "The crystal's relaxation moved far from the starting structure."]}, "run_times": {"this_property": ["The learned potential PET-OMat, first guess at the structure, which DFT may not use (14 atoms): 10 s on 4 vCPUs (AMD EPYC).", "The learned potential PET-OMat, screening and relaxations of candidate slabs, 3 runs (at most 128 atoms): from 3.6 min (1 face) to 17 min (16 faces) on 16 vCPUs (AMD EPYC), summing to 25 min.", "r²SCAN relaxation in a fixed cell, 7 runs (cell with vacuum): from 42 s (56 atoms, 6 k-points, 8 steps) to 6.6 min (140 atoms, 20 k-points, 6 steps) on 16 vCPUs (Intel Xeon), summing to 16 min.", "r²SCAN single point, 10 runs: from 24 s (42 atoms, 12 k-points, cell with vacuum) to 9.7 min (140 atoms, 48 k-points, cell with vacuum) on 16 vCPUs (Intel Xeon), summing to 20 min.", "r²SCAN single point, 2 runs: 36 s (14 atoms, 168 k-points) and 38 s (28 atoms, 48 k-points) on 4 vCPUs (Intel Xeon).", "r²SCAN single point with band energies, 3 runs (cell with vacuum): from 77 s (84 atoms, 12 k-points, bands at 20 k-points) to 13 min (140 atoms, 48 k-points, bands at 17 k-points) on 16 vCPUs (Intel Xeon), summing to 16 min.", "r²SCAN single point with band energies, 2 runs (14 atoms, bands at 1 k-point): 13 s (45 k-points) and 20 s (98 k-points) on 4 vCPUs (Intel Xeon).", "HSE06 single point with band energies (14 atoms, 98 k-points, bands at 2 k-points): 23 s on 16 vCPUs (Intel Xeon).", "HSE06 single point, 3 runs (cell with vacuum): from 2.2 min (56 atoms, 4 k-points) to 3.7 min (84 atoms, 6 k-points) on 16 vCPUs, summing to 9.6 min.", "Together these used 23 vCPU-hours.", "These runs were for 3 cuts of its faces together."]}}